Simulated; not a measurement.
{"formula": "KAl2Br8", "space_group": "P-1", "property": "refractive index and optical absorption", "method": {"name": "r²SCAN+rVV10 by independent particles, moved to HSE06's gap, without excitons, local fields, phonons or spin–orbit coupling", "program": "dft", "known_error": "We have no test on magnets, and in our tests on 54 other crystals with direct gaps over 1.2 eV, it missed the refractive index measured below the gap by 3% on average."}, "notes": ["In a magnet one shift for all transitions is crude, and those within an ion's own shell, which colour many such crystals, are missing. Local fields would lower the index and the absorption most for light polarised perpendicular to its layers. In our tests on four layered semiconductors, that index less the one within the layers was 0.2 to 0.6 too high, so a large birefringence may be half the real one, and a small one many times too small or of the wrong sign.", "The onsets share the error of HSE06's gap. We have no test on such magnets, and in our tests on 44 magnetic insulators of 3d metals HSE06 missed the measured gap by 0.7 eV on average.", "The remaining notes are on the crystal's structure and ground state.", "Where the moments lie on non-metals, the gap in r²SCAN+rVV10 can be far narrower than a hybrid functional's.", "r²SCAN+rVV10 can choose the wrong magnetic order, or give one to a crystal that really has none."], "caution": "The crystal's structure or ground state is in some doubt; see the notes after the results.", "structure": {"cell": {"a": 6.448, "b": 7.798, "c": 7.911, "alpha": 75.87, "beta": 87.38, "gamma": 75.2}, "sites": [["K", "1a", 0, 0, 0], ["Al", "2i", 0.1952, 0.3231, 0.2762], ["Br", "2i", 0.1311, 0.7413, 0.7189], ["Br", "2i", 0.1805, 0.6167, 0.2868], ["Br", "2i", 0.3804, 0.1644, 0.5475], ["Br", "2i", 0.3845, 0.2272, 0.0496]], "relaxed_in": "r²SCAN+rVV10", "starting_structure": "a calculated one from the Alexandria database"}, "values": {"refractive_index_at_long_wavelengths": 1.85, "electronic_permittivity": 3.42, "refractive_index_at_589_nm": 1.8, "refractive_index_at_589_nm_by_polarisation": {"at 30° from a": 1.7, "at 16° from c": 1.77, "at 54° from b": 1.95}, "birefringence_at_long_wavelengths": 0.306, "birefringence_at_589_nm": 0.247, "abbe_number": null, "onset_of_direct_absorption_at_1_per_μm_eV": 1.65, "onset_above_band_gap_eV": 0.03, "onset_of_direct_absorption_at_10_per_μm_eV": 3.58, "direct_absorption_at_589_nm_per_μm": 6.9, "efficiency_of_an_ideal_solar_cell_0.5_μm_thick_by_direct_absorption_percent": 28.9}, "ground_state": {"method": "r²SCAN+rVV10", "program": "dft", "energy_above_hull_meV_per_atom": 75, "magnetic_order": "antiferromagnetic", "kind_of_order_is_decided_in_this_method": false}, "notes_on_the_results": {"notes": ["Every transition is moved up by 0.77 eV, which makes the least direct gap 1.65 eV, as in HSE06. The band gap in HSE06 is 1.62 eV, and without phonons nothing is absorbed between the two.", "The transition across r²SCAN+rVV10's least direct gap is forbidden or nearly so: its Kane energy 2|p|²/m is under 0.01 eV. No transition at that point up to 3.0 eV higher has a mean Kane energy of 1 eV.", "The polarisations' onsets lie close together: their spread, from where one reaches 1 per μm to where all do, is 0.01 eV.", "Up to 9 eV, the mean ε₂, smoothed by 0.1 eV, has peaks of 1.4 at 1.9 eV, 1.0 at 3.6 eV and 0.70 at 4.7 eV.", "Light of 589 nm lies above the direct gap, so the index there is the real part of a complex one, which we haven't tested and which can change fast with the wavelength. The mean index doesn't rise from 656 nm to 486, where it is 1.96 and 1.70, so it has no Abbe number.", "Sunlight (AM1.5G) offers 24.8 mA/cm² above the band gap of 1.62 eV, of which a film 500 nm thick on a mirror, with no reflection at its front, absorbs 23.8. With only the radiative loss of a perfect absorber with that gap, a film's efficiency would be 28.9%.", "The remaining notes are on the crystal's structure and ground state.", "The crystal's relaxation began in space group C2/m with 11 atoms in the primitive cell, and didn't keep that symmetry.", "The magnetic order is undecided, since the lowest states are too close to rank with confidence.", "The gap depends on the order: in r²SCAN+rVV10 and on the same k-points, another state, with a net moment of 1.0 μB per formula unit, has a gap that is 0.06 eV narrower."]}, "run_times": {"this_property": ["HSE06 single point with band energies (22 atoms, 12 k-points, bands at 7 k-points, spin-polarised): 94 s on 32 vCPUs (Intel Xeon).", "r²SCAN+rVV10 single point with independent-particle optics (22 atoms, 48 k-points, 12-point k-mesh for the optics, 199 bands, k·p interpolation between the k-points, spin-polarised): 47 s on 16 vCPUs (Intel Xeon).", "r²SCAN+rVV10 single point with independent-particle optics (22 atoms, 48 k-points, 1 k-point for the optics, 37 empty bands, spin-polarised): 71 s on 16 vCPUs (Intel Xeon).", "Together these used 82 vCPU-minutes."]}}